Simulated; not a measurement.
{"material": "Au(111) on MgCO₃(10−14) (calcite structure)", "family": "metal films on oxides and halides", "design": {"metal": "Au(111)", "substrate": "MgCO3(10-14)"}, "interface": "Au(111) on MgCO₃(10−14) (calcite structure)", "metal_structure": "fcc", "model": "A clean film on a clean face, at 0 K. It is strained to a common cell with at least six of its atoms to a layer, and never to a smaller one or a multiple of that, even where the two lattices match, so it usually meets the face at many different sites. The work of adhesion is the work to part them, or twice the metal's surface energy if that is less. The contact angle follows from it by the Young–Dupré equation.", "method": "r²SCAN+rVV10 with PAW at 450 eV, in the DFT code. The learned potential PET-MAD searched for the face's reconstruction and the film's placing, and DFT relaxed the lowest that it found, with the ceramic's lower half held and the film's outer layers rigid. There is no dipole correction. Each material's crystal and surface energy, and an insulator's band edges, were calculated once beforehand, and aren't among this design's timed runs.", "check_against_measurements": {"summary": "The work of adhesion was compared with published wetting, mostly read at second hand (Harding 1970, Ogino 1973, Li 1992, Gladkikh 2015, and others). Nearly all is of liquid drops, whose works were divided by 0.78, the median ratio of the liquids' measured tensions to the calculated surface energies. On 46 pairs, changes were 0.73 J/m² off, against 0.84 for predicting none, but changes of substrate alone were no better than predicting none, and Fe, Co and Ni on silica came out about 1 J/m² too low. So the least change is supported only for a change of metal. A single contact angle, fitted to all pairs, does better, at 0.60. Pairs that reacted in the laboratory were left out, though some are allowed here, such as Ti on MgO. The angle was not scored, and the height and the barrier are unchecked. Three pairs that were found later, on Y₂O₃ and BaTiO₃, were missed by 0.4 to 0.6 J/m², and leave those figures nearly as they are. Only 16 of the listed crystals were compared, so the rest are unchecked, as are films of Sb, Bi and compounds.", "properties": {"work of adhesion": {"bar": "missed, with an error in a change of 0.73 J/m² where at most 0.45 was allowed, and 73% of signs right where 80% were needed", "least_change_taken_as_resolved": "0.8 J/m²"}}, "failed": {"a work of adhesion's change between two substrates": "an error in a change of 0.68 J/m², against a bar of 0.45 and 0.60 for predicting no change"}}, "work_of_adhesion_J_per_m2": 0.45, "work_to_part_J_per_m2": 0.45, "work_to_part_before_sides_relax_J_per_m2": 0.46, "work_to_part_by_PET_MAD_J_per_m2": 0.07, "given_back_as_sides_relax_J_per_m2": {"film": 0.0, "ceramic": 0.01}, "contact_angle_degrees": 129, "metal_surface_energy_J_per_m2": 1.22, "ceramic_surface_energy_mean_of_both_faces_J_per_m2": 0.78, "first_layer_above_highest_ceramic_atom_angstrom": 2.67, "first_layer_to_nearest_ceramic_atom": {"Au–O": {"least_angstrom": 2.72, "mean_angstrom": 3.14, "film_atoms": 9, "film_atoms_near_the_least": 2, "near_means_within_angstrom": 0.35}, "Au–Mg": {"least_angstrom": 3.5, "mean_angstrom": 3.84, "film_atoms": 9, "film_atoms_near_the_least": 5, "near_means_within_angstrom": 0.35}, "Au–C": {"least_angstrom": 3.44, "mean_angstrom": 3.75, "film_atoms": 9, "film_atoms_near_the_least": 6, "near_means_within_angstrom": 0.35}}, "in_the_top_angstrom_of_a_cell_of_the_bare_face": "4 O, 2 C and 2 Mg", "area_angstrom2": 67.4, "film_principal_strains": [0.0636, -0.0333], "angle_as_laid_between_film_shortest_in_plane_bond_and_face_shortest_repeat_degrees": 0.0, "k_mesh": [3, 3, 1], "electron_barrier_with_HSE06_edges_eV": 3.49, "ceramic_HSE06_gap_on_its_mesh_eV": 7.18, "barrier_range_over_the_middle_atoms_eV": 0.09, "barrier_definition": "The bulk's HSE06 conduction edge, lined up on the electrostatic potential at the slab's middle atoms, less the slab's r²SCAN+rVV10 Fermi level. The range is the span of those atoms' line-ups. That span is between single sites of a thin, relaxed slab, and isn't the mean's error. In 173 test designs the innermost atoms alone moved the mean by at most about 0.25 eV.", "bulk_HSE06_and_r2SCAN_edges_seconds_on_16_CPUs": 46, "crystals": ["MgCO₃ is indexed in R-3c, with a = 4.626 Å, c = 14.847 Å, as DFT relaxed it. It started from the Crystallography Open Database's entry 9000971, which PET-MAD relaxed first."], "structure_relaxed_by_PET_MAD": {"cell_angstrom": [[-8.627, 0.0, 0.0], [-3.666, -7.809, 0.0], [0.0, 0.0, 30.561]], "elements": ["O", "O", "O", "O", "Mg", "Mg", "C", "C", "Mg", "Mg", "O", "O", "C", "C", "O", "O", "O", "O", "O", "O", "O", "O", "O", "O", "Mg", "Mg", "C", "C", "Mg", "Mg", "C", "C", "O", "O", "O", "O", "O", "O", "O", "O", "O", "O", "O", "O", "Mg", "Mg", "C", "C", "Mg", "Mg", "C", "C", "O", "O", "O", "O", "O", "O", "O", "O", "O", "O", "O", "O", "Mg", "Mg", "C", "C", "Mg", "Mg", "C", "C", "O", "O", "O", "O", "O", "O", "O", "O", "Au", "Au", "Au", "Au", "Au", "Au", "Au", "Au", "Au", "Au", "Au", "Au", "Au", "Au", "Au", "Au", "Au", "Au", "Au", "Au", "Au", "Au", "Au", "Au", "Au", "Au", "Au", "Au", "Au", "Au", "Au", "Au", "Au", "Au", "Au", "Au"], "positions_angstrom": [[-8.747, -7.448, 5.5], [-2.6, -3.544, 5.5], [-4.908, -6.702, 5.5], [-7.388, -2.798, 5.5], [-4.261, -2.746, 6.334], [-10.407, -6.651, 6.334], [-7.691, -7.577, 6.169], [-10.171, -3.673, 6.169], [-1.225, -0.736, 6.333], [-7.371, -4.64, 6.333], [-7.746, -0.684, 6.12], [-5.265, -4.589, 6.12], [-7.056, -1.788, 6.169], [-4.575, -5.692, 6.169], [-3.32, -0.862, 6.12], [-9.466, -4.767, 6.12], [-6.007, -1.824, 6.952], [-3.526, -5.728, 6.952], [-7.278, -6.612, 6.953], [-9.758, -2.708, 6.953], [-1.302, -0.053, 8.246], [-7.448, -3.957, 8.246], [-9.821, -7.012, 8.247], [-3.675, -3.108, 8.247], [-6.711, -6.986, 8.938], [-9.191, -3.082, 8.938], [-0.252, -0.156, 8.981], [-6.398, -4.06, 8.981], [-6.103, -1.153, 8.938], [-3.623, -5.058, 8.938], [-3.321, -2.114, 8.982], [-9.468, -6.018, 8.982], [-4.01, -1.031, 8.958], [-10.156, -4.935, 8.958], [-5.711, -5.144, 8.958], [-8.191, -1.239, 8.958], [-8.429, -6.115, 9.723], [-2.282, -2.211, 9.723], [-6.044, -3.079, 9.723], [-3.564, -6.983, 9.723], [-6.1, -7.362, 10.933], [-8.582, -3.459, 10.936], [-6.189, -0.442, 10.935], [-3.71, -4.347, 10.932], [-5.437, -3.466, 11.706], [-11.581, -7.37, 11.704], [-5.159, -0.534, 11.686], [-2.679, -4.438, 11.683], [-2.374, -1.491, 11.701], [-8.521, -5.398, 11.704], [-5.747, -6.393, 11.687], [-8.228, -2.488, 11.688], [-6.434, -5.309, 11.728], [-8.912, -1.402, 11.724], [-4.468, -1.615, 11.725], [-10.615, -5.519, 11.724], [-4.699, -6.502, 12.427], [-7.182, -2.599, 12.43], [-8.48, -7.347, 12.426], [-2.334, -3.44, 12.419], [-11.022, -7.734, 13.731], [-4.883, -3.836, 13.732], [-2.475, -0.829, 13.716], [-8.622, -4.742, 13.726], [-7.88, -7.712, 14.342], [-10.361, -3.796, 14.329], [-1.428, -0.865, 14.489], [-7.58, -4.775, 14.504], [-7.253, -1.903, 14.346], [-4.773, -5.808, 14.346], [-4.465, -2.871, 14.5], [-10.612, -6.777, 14.51], [-5.168, -1.779, 14.568], [-2.683, -5.684, 14.58], [-6.885, -5.869, 14.574], [-9.361, -1.962, 14.552], [-9.547, -6.914, 15.179], [-3.397, -2.992, 15.16], [-4.764, -7.66, 15.164], [-7.256, -3.756, 15.178], [-13.314, -9.157, 17.96], [-12.106, -6.531, 17.957], [-14.518, -11.759, 17.96], [-10.446, -9.155, 17.948], [-9.226, -6.552, 17.933], [-11.654, -11.754, 17.947], [-16.202, -9.127, 17.934], [-14.978, -6.536, 17.941], [-17.398, -11.758, 17.96], [-14.756, -10.055, 20.334], [-13.533, -7.456, 20.336], [-15.969, -12.662, 20.346], [-11.876, -10.064, 20.339], [-10.656, -7.458, 20.334], [-13.089, -12.673, 20.326], [-17.626, -10.057, 20.336], [-16.41, -7.454, 20.326], [-18.845, -12.661, 20.338], [-16.174, -10.965, 22.694], [-14.952, -8.362, 22.694], [-13.73, -5.759, 22.694], [-13.299, -10.965, 22.694], [-12.077, -8.362, 22.694], [-10.855, -5.759, 22.694], [-10.423, -10.965, 22.694], [-9.201, -8.362, 22.694], [-7.979, -5.759, 22.694], [-13.442, -9.23, 25.062], [-12.22, -6.627, 25.062], [-14.665, -11.833, 25.062], [-10.567, -9.23, 25.062], [-9.345, -6.627, 25.062], [-11.789, -11.833, 25.062], [-16.318, -9.23, 25.062], [-15.096, -6.627, 25.062], [-17.54, -11.833, 25.062]]}, "structure_relaxed_by_DFT": {"cell_angstrom": [[-8.627, 0.0, 0.0], [-3.666, -7.809, 0.0], [0.0, 0.0, 30.561]], "elements": ["O", "O", "O", "O", "Mg", "Mg", "C", "C", "Mg", "Mg", "O", "O", "C", "C", "O", "O", "O", "O", "O", "O", "O", "O", "O", "O", "Mg", "Mg", "C", "C", "Mg", "Mg", "C", "C", "O", "O", "O", "O", "O", "O", "O", "O", "O", "O", "O", "O", "Mg", "Mg", "C", "C", "Mg", "Mg", "C", "C", "O", "O", "O", "O", "O", "O", "O", "O", "O", "O", "O", "O", "Mg", "Mg", "C", "C", "Mg", "Mg", "C", "C", "O", "O", "O", "O", "O", "O", "O", "O", "Au", "Au", "Au", "Au", "Au", "Au", "Au", "Au", "Au", "Au", "Au", "Au", "Au", "Au", "Au", "Au", "Au", "Au", "Au", "Au", "Au", "Au", "Au", "Au", "Au", "Au", "Au", "Au", "Au", "Au", "Au", "Au", "Au", "Au", "Au", "Au"], "positions_angstrom": [[-8.747, -7.448, 5.5], [-2.6, -3.544, 5.5], [-4.908, -6.702, 5.5], [-7.388, -2.798, 5.5], [-4.261, -2.746, 6.334], [-10.407, -6.651, 6.334], [-7.691, -7.577, 6.169], [-10.171, -3.673, 6.169], [-1.225, -0.736, 6.333], [-7.371, -4.64, 6.333], [-7.746, -0.684, 6.12], [-5.265, -4.589, 6.12], [-7.056, -1.788, 6.169], [-4.575, -5.692, 6.169], [-3.32, -0.862, 6.12], [-9.466, -4.767, 6.12], [-6.007, -1.824, 6.952], [-3.526, -5.728, 6.952], [-7.278, -6.612, 6.953], [-9.758, -2.708, 6.953], [-1.302, -0.053, 8.246], [-7.448, -3.957, 8.246], [-9.821, -7.012, 8.247], [-3.675, -3.108, 8.247], [-6.711, -6.986, 8.938], [-9.191, -3.082, 8.938], [-0.252, -0.156, 8.981], [-6.398, -4.06, 8.981], [-6.103, -1.153, 8.938], [-3.623, -5.058, 8.938], [-3.321, -2.114, 8.982], [-9.468, -6.018, 8.982], [-4.01, -1.031, 8.958], [-10.156, -4.935, 8.958], [-5.711, -5.144, 8.958], [-8.191, -1.239, 8.958], [-8.429, -6.115, 9.723], [-2.282, -2.211, 9.723], [-6.044, -3.079, 9.723], [-3.564, -6.983, 9.723], [-6.097, -7.364, 10.919], [-8.58, -3.462, 10.921], [-6.188, -0.44, 10.921], [-3.707, -4.345, 10.919], [-5.436, -3.467, 11.703], [-11.58, -7.371, 11.704], [-5.155, -0.536, 11.672], [-2.675, -4.44, 11.672], [-2.373, -1.494, 11.696], [-8.52, -5.4, 11.701], [-5.746, -6.39, 11.673], [-8.227, -2.486, 11.674], [-6.436, -5.306, 11.702], [-8.913, -1.4, 11.698], [-4.465, -1.619, 11.698], [-10.612, -5.524, 11.702], [-4.7, -6.495, 12.414], [-7.184, -2.594, 12.417], [-8.473, -7.353, 12.412], [-2.327, -3.447, 12.412], [-11.015, -7.738, 13.699], [-4.877, -3.842, 13.696], [-2.47, -0.822, 13.672], [-8.623, -4.735, 13.693], [-7.868, -7.722, 14.334], [-10.354, -3.805, 14.336], [-1.424, -0.863, 14.448], [-7.575, -4.774, 14.465], [-7.26, -1.895, 14.342], [-4.776, -5.798, 14.34], [-4.463, -2.866, 14.456], [-10.604, -6.773, 14.472], [-5.172, -1.776, 14.511], [-2.68, -5.683, 14.54], [-6.881, -5.871, 14.524], [-9.361, -1.964, 14.51], [-9.534, -6.902, 15.131], [-3.394, -2.974, 15.112], [-4.754, -7.659, 15.12], [-7.241, -3.758, 15.138], [-13.233, -9.112, 17.823], [-12.069, -6.473, 17.83], [-14.464, -11.713, 17.811], [-10.367, -9.103, 17.802], [-9.186, -6.486, 17.792], [-11.605, -11.689, 17.801], [-16.127, -9.1, 17.798], [-14.945, -6.502, 17.791], [-17.342, -11.73, 17.82], [-14.725, -10.037, 20.134], [-13.52, -7.438, 20.139], [-15.945, -12.64, 20.153], [-11.844, -10.046, 20.141], [-10.642, -7.438, 20.13], [-13.064, -12.654, 20.129], [-17.597, -10.046, 20.132], [-16.398, -7.436, 20.122], [-18.827, -12.646, 20.132], [-16.22, -10.995, 22.448], [-14.998, -8.392, 22.448], [-13.776, -5.789, 22.448], [-13.344, -10.995, 22.448], [-12.122, -8.392, 22.448], [-10.9, -5.789, 22.448], [-10.469, -10.995, 22.448], [-9.247, -8.392, 22.448], [-8.025, -5.789, 22.448], [-13.488, -9.26, 24.815], [-12.266, -6.656, 24.815], [-14.71, -11.862, 24.815], [-10.613, -9.26, 24.815], [-9.391, -6.656, 24.815], [-11.835, -11.862, 24.815], [-16.364, -9.26, 24.815], [-15.142, -6.656, 24.815], [-17.586, -11.862, 24.815]]}, "run_times": ["search of a film's placings with PET-MAD (116 atoms): 59 s on 16 vCPUs (AMD EPYC).", "r²SCAN+rVV10 relaxation of a slab, 5 runs (36 to 116 atoms): 52 to 330 s each on 16 vCPUs (AMD EPYC).", "r²SCAN+rVV10 levels of a slab (116 atoms): 79 s on 16 vCPUs (AMD EPYC)."]}